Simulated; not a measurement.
{"formula": "NaNpO3", "space_group": "Cc", "property": "relaxed structure and formation energy", "method": {"name": "r²SCAN", "program": "dft", "known_error": "On compounds of Pa to Cm in our tests, with or without rVV10, it missed over 50 measured formation enthalpies by 0.07 to 0.08 eV per atom and 147 volumes by 2.2% on average."}, "notes": ["A learned potential took the relaxation's first steps, and DFT finished it. No distortion of lower symmetry was looked for, except any that an order of spins or orbitals brings, so the crystal may be unstable against one.", "The values with spin–orbit coupling rest on a further run, with no atom moved and the spins started along c. All the others leave it out. With Pa to Cm we haven't tested the coupling's effect on the formation energy against measurement, and it can differ much between functionals and between programs.", "The hull is built from a list of measured and predicted phases of these elements, in the same method. Most of those were relaxed by a learned potential and then loosely by DFT, which in a few left the potential's cell as it was.", "In our tests the cohesive energies of Th to Cm missed by up to 1 eV per atom.", "A label such as O1 counts that element's sites, in the structure's order.", "The formation energy is relative to bcc Na, α-Np and O₂ molecules.", "A partly filled 5f shell has several states in r²SCAN, and a calculation can end in one that is up to 0.1 eV per atom above the lowest, with another gap and another ranking of the magnetic orders. An order of the 5f electrons can distort a crystal far more here than it really does: in our tests it strained a cubic one by 3.5%.", "The moments on neptunium are the spins alone, without the orbital moment, which opposes the spin and is usually as large or larger. The real moments on neptunium, and their order, may be quite different, or they may vanish.", "Neptunium has no stable isotope, so this crystal is radioactive.", "With spin–orbit coupling a gap in r²SCAN is usually too narrow, so it needn't be nearer the real one than the gap without.", "r²SCAN can choose the wrong magnetic order, or give one to a crystal that really has none."], "caution": "Some of these results are doubtful; see the notes after them.", "values": {"formation_energy_eV_per_atom": -2.93, "energy_above_hull_meV_per_atom": 51, "cohesive_energy_eV_per_atom": 5.72, "band_gap_eV": 0.94, "gap_is_direct": false, "least_direct_gap_eV": 0.97, "density_g_per_cm3": 7.15, "volume_Å3_per_atom": 14.3, "magnetic_order": "ferromagnetic", "kind_of_order_is_decided_in_this_method": false, "net_moment_μB_per_formula_unit": 2.0, "formation_energy_with_spin_orbit_eV_per_atom": -2.961, "band_gap_with_spin_orbit_eV": 0.71, "dimensions_of_bonding": 3, "is_polar": true, "nearest_neighbours_Å": {"Np–O": 2.01, "Na–O": 2.35}, "neighbours": {"Na": "6 O (3 at 2.35 to 2.38 and 3 at 2.69 to 2.70 Å)", "Np": "6 O at 2.01 to 2.30 Å [NpO₆ octahedron, uneven bonds, angles 87 to 94°]", "O1": "2 Np at 2.02 and 2.29 Å and 2 Na at 2.38 and 2.69 Å", "O2": "2 Np at 2.01 and 2.30 Å and 2 Na at 2.35 and 2.70 Å", "O3": "2 Np at 2.15 Å and 2 Na at 2.35 and 2.69 Å"}, "shortest_distances_of_other_pairs_Å": {"Na–Np": 3.36}, "lowest_mixture_of_other_formulas": [{"formula": "Na2NpO4", "space_group": "Pbam", "share_of_atoms": 0.7, "formation_energy_eV_per_atom": -2.678, "structure_is_by_analogy": true}, {"formula": "NpO2", "space_group": "Fm-3m", "share_of_atoms": 0.3, "formation_energy_eV_per_atom": -3.689, "structure_is_from": "the Materials Project"}], "energy_above_that_mixture_meV_per_atom": 51}, "structure": {"cell": {"a": 10.139, "b": 5.716, "c": 6.022, "beta": 124.98}, "sites": [["Na", "4a", 0, 0.2499, 0], ["Np", "4a", 0.2288, 0.25, 0.681], ["O", "4a", 0.1744, 0.0283, 0.9369], ["O", "4a", 0.273, 0.4598, 0.4034], ["O", "4a", 0.4792, 0.1545, 0.9156]], "relaxed_in": "r²SCAN", "before_relaxation": {"source": "a calculated one, made by putting other elements into a structure from the Materials Project or the Crystallography Open Database and relaxing it with the learned potential PET-OMat", "space_group": "R3c", "cell": {"a": 5.835, "c": 14.666}, "sites": [["Na", "6a", 0, 0, 0], ["Np", "6a", 0, 0, 0.2406], ["O", "18b", 0.0807, 0.3365, 0.3223]]}}, "notes_on_the_results": {"notes": ["The crystal's relaxation began in space group R3c with 10 atoms in the primitive cell, and didn't keep that symmetry.", "Through its 6 O, Na shares a face with 1 Np, edges with 3 Np, and corners with 6 Na (Na–O–Na 110 to 111°) and 3 Np. Through its 6 O, Np shares a face with 1 Na, edges with 3 Na, and corners with 3 Na and 6 Np (Np–O–Np 148 to 150°).", "Another structure of this formula, one built by analogy with a form of NaUO₃, in space group Pnma, lies 7 meV per atom below the crystal. That structure has a formation energy of −2.936 eV per atom and 14.0 Å³ per atom, and is listed with 20 atoms in its primitive cell. On its own mesh of k-points, that structure's gap is 1.0 eV in r²SCAN (a full calculation may find another magnetic order, and a gap that differs by about 1 eV).", "The magnetic order is undecided, since an order that lay near or below parallel spins in rougher runs has no final run on this structure.", "The band gap is indirect, from the zone-boundary point k = (1, 0, 0) to the zone-boundary point k = (0.5, 0.5, −0.5). Both edges of the gap belong to the majority spin. The least direct gap within one spin lies at the zone-boundary point k = (1, 0, 0). r²SCAN puts the filled 5f levels of neptunium too high and the empty ones too low, so the real gap may be much wider than r²SCAN's, as it was by 1.5 to 2 eV in our tests of three dioxides. Here k is in the reciprocal axes of the conventional cell."]}, "run_times": {"relaxation_and_ground_state": ["r²SCAN single point, 6 runs (10 atoms): from 20 s (6×6×6 k-mesh, light settings) to 4.2 min (6×6×6 k-mesh, spin-polarised, light settings) on 4 vCPUs (Intel Xeon), summing to 11 min.", "r²SCAN single point, 18 runs (spin-polarised): from 43 s (20 atoms, 108 k-points, light settings) to 9.9 min (40 atoms, 64 k-points, light settings) on 16 vCPUs, summing to 57 min.", "r²SCAN relaxation, 6 runs (spin-polarised): from 97 s (10 atoms, 320 k-points, 8 steps) to 32 min (40 atoms, 36 k-points, 20 steps) on 16 vCPUs, summing to 81 min.", "r²SCAN relaxation, with its SCF unconverged (20 atoms, 64 k-points, spin-polarised): 1.9 min on 16 vCPUs (Intel Xeon).", "r²SCAN single point with band energies, 3 runs (10 atoms, 288 k-points, spin-polarised): from 56 s (bands at 15 k-points) to 2.9 min (bands at 258 k-points) on 16 vCPUs, summing to 5.6 min.", "r²SCAN single point with band energies (10 atoms, 75 k-points, bands at 16 k-points, spin-polarised): 2.2 min on 4 vCPUs (Intel Xeon).", "r²SCAN+SOC single point with band energies, 2 runs (10 atoms, 75 k-points): 1.8 min (bands at 16 k-points) and 7.7 min (with a search for the band edges over many further k-points) on 16 vCPUs (Intel Xeon).", "Together these used 42 vCPU-hours."]}}